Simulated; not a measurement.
{"kind": "a ferroelectric domain wall in a random alloy", "material": "Al₀.₇₀₄Sc₀.₂₉₆N", "phase": "wurtzite (P6₃mc), whose non-polar parent has flat hexagonal layers. That phase is assumed, and needn't be the stable one, nor switch in practice", "condition": "on its own relaxed lattice", "wall": "180° wall on (10-10), the zigzag inversion boundary IDB*", "method": "Plane-wave PAW DFT at 0 K, with no applied field and no zero-point energy, in the DFT code, whose builds are named with the runs below. The main method is r²SCAN+rVV10, on whose forces the structures were relaxed. The periodic cell has 216 sites and two walls, and is 25 Å long. It holds one random arrangement (number 2), with the guests spread evenly over the planes, and its lattice is the single domain's, relaxed in the host's shape. The wall's energy is the mean of four walls, from two cells in which the domains have changed places, so that the alloy's local preference for either domain cancels. One wall was then put at four places, 2.8 Å apart, which climbing elastic bands join, with the wall held flat, so that all the rows of atoms in one plane reverse together. A wall that moves row by row meets lower barriers. The learned potential PET-MAD proposed starts and steps. It relaxed 6 shaken copies of each single domain, 11 of each place of the wall and several starting paths for each band, and DFT tried the lowest. A copy of a single domain in which a row had reversed wasn't counted, though in a rich alloy one can be lower. The values in r²SCAN, PBEsol, LDA and HSE06 are single points on the main method's structures, stretched as each one's lattice of the pure host is, which tend to agree better than separate relaxations would. In a rich alloy the pure host's stretch leaves the other methods under stress. The DFT code's energies are on a shifted 2×2×1 k-mesh, at a cutoff of 540 eV (510 in HSE06). Its search for lower electronic states was on for each of those points, which were closed shells, without spin.", "numerical_checks": "One arrangement in a small cell is only a sample. Along one series of AlScN the wall's energy strayed from a smooth trend by up to about 20%. Barriers hold only for the cell that is named, since in AlN eight lone defects' effects on one changed by 100% of their mean size, on average, in a cell of twice the area.", "series": ["The 180° wall on (10-10), the zigzag inversion boundary IDB*, in AlN alloyed with Sc, in arrangement 2, changing the share of its Al that is replaced", "The 180° wall on (10-10), the zigzag inversion boundary IDB*, in AlN with about 29% of its Al replaced, in arrangement 2, changing the guests"], "lab_check": "No measured barrier or binding energy was found, nor any directly measured wall energy, so those are unchecked. The main method met five of six marks on walls' structure and gap, which were set beforehand. At GaN's (10-10) wall one domain's Ga layers lie 7.5 pm along c from the other's N layers, against a measured 8 ± 1 (7% less), and the wall expands by 4.7 pm, against 0 ± 4, which is the miss (1.7% of the planes' spacing; Labat et al., doi:10.1021/acsnano.5b03857). That plane is lower than (11-20), as is seen. The gap there is unchanged within 0.4%, where luminescence suggests a fall of 0.55% (arXiv:1607.04036). That met its mark only barely, so small changes of a gap shouldn't be trusted. In GaN with 31% Sc, the steps between facing columns are 2% larger for the metals, and 15% smaller for N, than those imaged in a film that its authors modelled at that share (arXiv:2312.08645).", "wall_energy_mJ_per_m2": {"r²SCAN+rVV10": 156, "r²SCAN": 149, "PBEsol": 148, "LDA": 156, "HSE06": 146}, "mean_barrier_of_the_three_steps_in_both_directions_mJ_per_m2": {"r²SCAN+rVV10": 371, "r²SCAN": 371, "PBEsol": 330, "LDA": 345, "HSE06": 365}, "agreement": "The methods agree on the sign of the wall's energy, and span 6% of the largest value. The methods agree on the sign of the mean barrier to one step of the wall, and span 11% of the largest value.", "frame": "The wall lies in the xy plane, with the domain A above it and B below, and a step moves it upwards, so that B grows. From the non-polar parent, A's cations are shifted against its anions towards +x, and B's towards −x, and at a 90° wall both towards +z as well. A row is a line of atoms along x.", "steps": [{"band": 1, "cations_in_the_rows_that_reverse": {"Sc": 4, "Al": 8}, "barrier_upwards_and_downwards_eV": {"r²SCAN+rVV10": [2.102, 2.349], "r²SCAN": [2.121, 2.361], "PBEsol": [1.877, 2.093], "LDA": [1.925, 2.15], "HSE06": [2.082, 2.322]}}, {"band": 2, "cations_in_the_rows_that_reverse": {"Al": 8, "Sc": 4}, "barrier_upwards_and_downwards_eV": {"r²SCAN+rVV10": [2.108, 2.145], "r²SCAN": [2.119, 2.156], "PBEsol": [1.888, 1.922], "LDA": [1.945, 1.979], "HSE06": [2.072, 2.115]}}, {"band": 3, "cations_in_the_rows_that_reverse": {"Sc": 3, "Al": 9}, "barrier_upwards_and_downwards_eV": {"r²SCAN+rVV10": [2.351, 2.438], "r²SCAN": [2.347, 2.439], "PBEsol": [2.119, 2.158], "LDA": [2.193, 2.232], "HSE06": [2.3, 2.371]}}], "in_r²SCAN+rVV10": {"lattice_Å": {"a": 3.246, "c": 4.989}, "shift_between_the_domains_as_a_share_of_the_pure_host's": 0.901, "wall's_area_in_the_cell_Å2": 97.2, "pure_host's_wall_energy_mJ_per_m2": 257, "bonds_and_charges": {"about": "An ion's neighbours are the counter-ions within 1.27 times the mean of its three shortest bonds.", "in_a_single_domain": {"Al": {"ions_by_number_of_neighbours": {"4": 76}, "shortest_mean_longest_bond_Å": [1.843, 1.906, 1.995], "least_and_most_Bader_charge": [2.49, 2.5]}, "N": {"least_and_most_Bader_charge": [-2.5, -1.98]}, "Sc": {"ions_by_number_of_neighbours": {"4": 32}, "shortest_mean_longest_bond_Å": [2.01, 2.076, 2.167], "least_and_most_Bader_charge": [1.86, 1.9]}}, "within_2.9_Å_of_the_walls": {"Al": {"ions_by_number_of_neighbours": {"4": 33}, "shortest_mean_longest_bond_Å": [1.824, 1.903, 2.016], "least_and_most_Bader_charge": [2.49, 2.5]}, "N": {"least_and_most_Bader_charge": [-2.5, -1.97]}, "Sc": {"ions_by_number_of_neighbours": {"4": 13, "5": 2}, "shortest_mean_longest_bond_Å": [1.988, 2.096, 2.587], "least_and_most_Bader_charge": [1.86, 1.91]}}}}, "gap_on_the_k-mesh,_which_misses_Γ,_in_a_single_domain_and_with_the_walls_eV": {"r²SCAN+rVV10": [4.11, 3.99], "HSE06": [5.05, 4.91]}, "structure_in_r²SCAN+rVV10": {"about": "The atoms within 2.9 Å of the plane where the domains were joined, in Å.", "cell": [[9.979, 0.0, 0.0], [0.0, 9.739, 0.0], [-0.012, 1.654, 25.349]], "atoms": ["Sc -0.203 6.421 -1.901", "N 2.685 6.342 -1.974", "Al -0.291 0.017 -1.930", "N 2.758 0.219 -1.987", "Al -0.331 3.271 -1.843", "N 2.788 3.228 -1.772", "Al 4.619 6.456 -1.966", "N 7.696 6.361 -2.001", "Al 4.661 0.058 -1.852", "N 7.824 0.008 -2.065", "Al 4.677 3.241 -1.875", "N 7.794 3.378 -1.809", "Sc 2.374 8.161 -1.012", "N 0.152 8.213 -0.952", "Al 2.118 1.691 -0.980", "N 0.126 1.636 -0.999", "Al 2.237 4.797 -0.956", "N 0.338 4.714 -0.868", "Sc 7.205 8.108 -1.063", "N 4.959 8.089 -0.948", "Sc 7.378 1.634 -0.897", "N 5.245 1.648 -0.949", "Al 7.105 4.879 -1.013", "N 5.194 4.888 -1.124", "Al 0.280 8.156 0.927", "N 2.162 8.179 0.984", "Al 0.240 1.701 0.938", "N 2.127 1.804 0.897", "Al 0.395 4.823 0.999", "N 2.410 4.804 0.941", "Al 5.282 8.177 0.960", "N 7.209 8.265 0.979", "Al 5.341 1.649 0.989", "N 7.253 1.671 1.201", "Sc 5.095 4.881 0.943", "N 7.222 4.804 0.876", "Sc 2.726 9.861 1.879", "N -0.249 9.787 1.752", "Al 2.798 3.233 1.896", "N -0.259 3.286 1.922", "Sc 2.711 6.544 1.995", "N -0.076 6.474 1.877", "Al 7.812 9.773 1.915", "N 4.762 9.780 1.721", "Al 7.798 3.323 1.907", "N 4.672 3.123 1.947", "Sc 7.725 6.502 1.930", "N 4.844 6.672 2.025"]}, "run_times": ["r²SCAN+rVV10 relaxation of the unit cell, with starts or steps proposed by the learned potential PET-MAD, and its Berry phases (4 atoms): 26 s on 8 vCPUs (AMD EPYC).", "r²SCAN+rVV10 relaxations and elastic bands of a clean wall in the DFT code, with starts or steps proposed by the learned potential PET-MAD (36 atoms): 259 s on 8 vCPUs (AMD EPYC).", "r²SCAN+rVV10 single points, with a search for lower electronic states (36 atoms): 39 s on 8 vCPUs (AMD EPYC).", "r²SCAN+rVV10 relaxations of the alloy's two single domains, in the DFT code, with starts or steps proposed by the learned potential PET-MAD (216 atoms): 244 s on 16 vCPUs (AMD EPYC).", "r²SCAN+rVV10 relaxations of the alloy with the wall at one place, in the DFT code, with starts or steps proposed by the learned potential PET-MAD, 5 runs (216 atoms): 171 to 257 s each on 16 vCPUs (AMD EPYC).", "r²SCAN+rVV10 elastic bands of one step of the wall, in the DFT code, with starts or steps proposed by the learned potential PET-MAD, 3 runs (216 atoms): 936 to 1,148 s each on 16 vCPUs (AMD EPYC).", "r²SCAN+rVV10 single points, with a search for lower electronic states (216 atoms): 906 s on 16 vCPUs (AMD EPYC).", "r²SCAN relaxation of the unit cell, with starts or steps proposed by the learned potential PET-MAD, and its Berry phases (4 atoms): 22 s on 8 vCPUs (AMD EPYC).", "r²SCAN single points, with a search for lower electronic states (216 atoms): 1,199 s on 16 vCPUs (AMD EPYC).", "PBEsol relaxation of the unit cell, with starts or steps proposed by the learned potential PET-MAD, and its Berry phases (4 atoms): 20 s on 8 vCPUs (AMD EPYC).", "PBEsol single points, with a search for lower electronic states (216 atoms): 220 s on 16 vCPUs (AMD EPYC).", "LDA relaxation of the unit cell, with starts or steps proposed by the learned potential PET-MAD, and its Berry phases (4 atoms): 17 s on 8 vCPUs (AMD EPYC).", "LDA single points, with a search for lower electronic states (216 atoms): 298 s on 16 vCPUs (AMD EPYC).", "HSE06 relaxation of the unit cell, with starts or steps proposed by the learned potential PET-MAD (4 atoms): 19 s on 8 vCPUs (AMD EPYC).", "HSE06 single points, with a search for lower electronic states (216 atoms): 138 s on one H200."]}